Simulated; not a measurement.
{"formula": "Ba6Bi2NF", "space_group": "Fm-3m", "property": "plasma frequency and Fermi velocity", "method": {"name": "r²SCAN+rVV10", "program": "The DFT code and BoltzTraP2 26.3.1", "known_error": "In our tests on 28 metals, its plasma frequencies missed the measured ones by 13% in the median and were mostly too high, most of all in the magnets Fe and FeSn, at 1.7 and 2.6 times the measured."}, "notes": ["BoltzTraP2 interpolated the bands from 72 irreducible k-points. The sums over the Fermi surface are at 300 K, without spin–orbit coupling. The plasma frequency is Drude's, unscreened. All electrons are taken to have one mean free path λ, which isn't calculated. Correlations that make electrons heavier are left out."], "structure": {"cell": {"a": 10.932}, "sites": [["Ba", "24e", 0.2433, 0, 0], ["Bi", "8c", 0.25, 0.25, 0.25], ["N", "4a", 0, 0, 0], ["F", "4b", 0.5, 0.5, 0.5]], "relaxed_in": "r²SCAN+rVV10", "starting_structure": "a calculated one from the Alexandria database"}, "values": {"plasma_frequency_eV": 3.3, "rms_fermi_velocity_1e5_m_per_s": 4.82, "resistivity_times_mean_free_path_1e-16_ohm_m2": 22.5}, "ground_state": {"method": "r²SCAN+rVV10", "program": "dft", "energy_above_hull_meV_per_atom": 56, "magnetic_order": "none"}, "notes_on_the_results": {"notes": ["On their own k-mesh, these sums have 0.59 states per eV and atom at the Fermi level."]}, "run_times": {"this_property": ["r²SCAN+rVV10 single point with band energies, 2 runs (10 atoms, 5×5×5 k-mesh): 10 s (bands at 16 k-points) and 15 s (bands at 35 k-points) on 4 vCPUs (AMD EPYC).", "r²SCAN+rVV10 single point with band energies, 3 runs (10 atoms, 5×5×5 k-mesh): from 19 s (bands at 72 k-points) to 30 s (bands at 320 k-points) on 16 vCPUs, summing to 69 s.", "BoltzTraP2, band interpolation and Boltzmann transport, 3 runs (10 atoms, 9 bands): from 3 s (16 irreducible k-points) to 3 s (72 irreducible k-points) on 4 vCPUs (AMD EPYC), summing to 9 s.", "Together these used 21 vCPU-minutes."]}}